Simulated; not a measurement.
{"formula": "NiAs2O4", "space_group": "P4_2/mbc", "property": "lattice thermal conductivity", "of": {"temperature_K": 600}, "method": {"name": "the phonons' Boltzmann equation with three-phonon, four-phonon and isotope scattering but none by spins, and wave-like tunnelling between branches, on forces from r²SCAN+U", "program": "The DFT code, phono3py 4.13 and FourPhonon 1.3, with our own scripts for the force constants", "known_error": "In our test of r²SCAN near 300 K on 44 crystals that are bonded in three dimensions, it lay typically 13% above single crystals' measured values and 50% above polycrystals', and one in ten was off by a factor of 2. None of those was a metal or a magnet, or held hydrogen."}, "notes": ["The crystal is taken as perfectly ordered, and any mixing of its elements on one kind of site, as in a solid solution, would usually lower the conductivity, and greatly if their masses differ widely.", "The conductivity is a mean over directions, for the perfect lattice as it is at 0 K, whether or not that survives to this temperature.", "The force constants were fitted to the forces in 50 randomly displaced supercells, with Born charges found by perturbation theory with PBEsol+U, on the crystal as relaxed in that, with a U of 6.2 eV on Ni.", "The forces are those of the antiferromagnetic state that was calculated, at 0 K. Heat that the spins carry is left out, and so is their scattering of phonons. That scattering would lower the lattice's part, above all where the spins are disordered. In our test at 300 K, MnF₂, MnO and MnTe, and NiO and Fe₂O₃ with a U, came out at 0.7 to 1.4 times their measured conductivities, but Cr₂O₃ at 3.4 times.", "The strongest bonds set the cubic forces' share, which says little of a loosely held atom.", "The carriers' medians are weighted by the heat that each mode carries, and that of the free path needn't be the product of the other two. These medians follow whichever modes still carry the heat, so more scattering can raise them.", "Branches are counted from the lowest at each wavevector.", "The phonons' mesh has 225 wavevectors, and a listed mode's share of the heat is that of all its equivalent wavevectors together. The modes nearest Γ also stand for the longer waves that the mesh misses, so their shares, and those of the lowest frequencies, depend on the mesh. The four-phonon rates are sampled at random, so the lifetime and share of a mode that is scattered mostly that way can be far off.", "Tunnelling between branches is in the conductivity, and is left out of the shares of the heat and of the medians.", "An element's sites are numbered in the order in which the structure lists them.", "The heat capacity and the diffusivity too are the vibrations' alone.", "Wavevectors q are in the reciprocal axes of the conventional cell.", "The remaining notes are on the crystal's structure and ground state.", "In our tests on oxides of divalent Mn or Ni, the gap in r²SCAN with a U was mostly too narrow, by up to 1.8 eV.", "r²SCAN+U can choose the wrong magnetic order, or give one to a crystal that really has none."], "values": {"conductivity_W_per_m_K": 3.3, "conductivity_by_axis_W_per_m_K": {"a": 2.6, "b": 2.6, "c": 4.5}, "isotopically_pure_conductivity_W_per_m_K": 3.3, "conductivity_in_100_nm_grains_W_per_m_K": 2.6, "conductivity_by_axis_within_one_100_nm_grain_W_per_m_K": {"a": 2.1, "b": 2.1, "c": 3.5}, "frequency_below_which_heat_is_carried_in_100_nm_grains_cm-1": {"50%": 62, "90%": 277}, "percent_of_heat_by_the_lowest_three_branches_in_100_nm_grains": 57, "lattice_thermal_diffusivity_mm2_per_s": 1.2, "isochoric_heat_capacity_MJ_per_m3_K": 2.79, "heat_carriers": {"median_free_path_nm": 20, "median_speed_km_per_s": 2.7, "median_lifetime_ps": 6.9, "percent_of_heat_capacity_that_carries_half_the_heat": 0.77}, "frequency_below_which_heat_is_carried_cm-1": {"50%": 50, "90%": 235}, "percent_of_heat_by_frequency_cm-1": {"0 to 50": 47, "50 to 100": 29, "100 to 150": 7, "150 to 200": 5, "200 to 250": 4, "250 to 300": 2, "300 to 350": 0, "350 to 400": 1, "400 to 450": 1, "over 450": 5}, "percent_of_heat_by_branch": {"1": 31, "2": 18, "3": 17, "4": 4, "5": 2, "6": 1, "7 to 84": 27}, "modes_that_carry_the_most_heat": [{"branch": 1, "at": "q = (1/5, 0, 0)", "equivalent_wavevectors": 4, "frequency_cm-1": 23, "speed_km_per_s": 2.8, "lifetime_ps": 47, "percent_of_heat": 5.1}, {"branch": 3, "at": "q = (0, 0, 1/9)", "equivalent_wavevectors": 2, "frequency_cm-1": 38, "speed_km_per_s": 5.6, "lifetime_ps": 30, "percent_of_heat": 4.8}, {"branch": 3, "at": "q = (1/5, 0, 1/9)", "equivalent_wavevectors": 8, "frequency_cm-1": 50, "speed_km_per_s": 4.6, "lifetime_ps": 10, "percent_of_heat": 4.8}, {"branch": 1, "at": "q = (1/5, 0, 1/9)", "equivalent_wavevectors": 8, "frequency_cm-1": 30, "speed_km_per_s": 2.8, "lifetime_ps": 23, "percent_of_heat": 4.0}, {"branch": 3, "at": "q = (1/5, 0, 0)", "equivalent_wavevectors": 4, "frequency_cm-1": 35, "speed_km_per_s": 4.2, "lifetime_ps": 16, "percent_of_heat": 3.9}, {"branch": 1, "at": "q = (2/5, 1/5, 1/9)", "equivalent_wavevectors": 16, "frequency_cm-1": 41, "speed_km_per_s": 3.2, "lifetime_ps": 9.1, "percent_of_heat": 3.1}, {"branch": 1, "at": "q = (1/5, 1/5, 1/9)", "equivalent_wavevectors": 8, "frequency_cm-1": 25, "speed_km_per_s": 2.5, "lifetime_ps": 24, "percent_of_heat": 2.9}, {"branch": 1, "at": "q = (2/5, 1/5, 0)", "equivalent_wavevectors": 8, "frequency_cm-1": 38, "speed_km_per_s": 4.0, "lifetime_ps": 8.3, "percent_of_heat": 2.2}], "heat_capacity_weighted_anharmonic_linewidth_percent_of_frequency": 3.7, "cubic_forces_at_classical_thermal_displacements_percent_of_harmonic": 22, "four_phonon_percent_of_heat_carrying_phonons_scattering": 21, "tunnelling_percent_of_conductivity": 16}, "structure": {"cell": {"a": 8.263, "c": 5.642}, "sites": [["Ni", "4d", 0, 0.5, 0.25], ["As", "8h", 0.1709, 0.1848, 0], ["O", "8g", 0.1823, 0.6823, 0.25], ["O", "8h", 0.1368, 0.3917, 0]], "relaxed_in": "r²SCAN+U (U = 2.4 eV on Ni)", "starting_structure": "a calculated one from the Materials Project"}, "ground_state": {"method": "r²SCAN+U", "program": "dft", "energy_above_hull_meV_per_atom": 0, "magnetic_order": "antiferromagnetic"}, "notes_on_the_results": {"notes": ["The conductivity would be 24% higher without four-phonon scattering, and unchanged in the relaxation-time approximation.", "Our own correction for the longest sound waves, which phono3py's mesh samples poorly, gives 12% of the conductivity.", "The grains' walls are taken to scatter every phonon. The conductivity in grains includes 0.51 W/(m K) of tunnelling, which was calculated again with the walls' scattering added to the modes' widths. The values by axis within one grain include tunnelling.", "Tunnelling isn't calculated again for the mean values without four-phonon scattering and with one isotope of each element, but is held at 0.51 W/(m K).", "By the fitted force constants, the lowest optical mode at Γ is 58 cm⁻¹, moving the atoms mostly perpendicular to c, with 71% of its kinetic energy on As and 29% on O (20% on O1); and the lowest mode of the waves that double the cell, at M, is 34 cm⁻¹, moving the atoms mostly perpendicular to c, with 45% of its kinetic energy on As, 31% on Ni and 24% on O (14% on O2 and 10% on O1). Under 40 cm⁻¹ the fit can be off by tens of cm⁻¹, and can hide a weak instability. A mode can be low because its atoms are heavy, so these shares needn't show which atom is held most loosely.", "A separate calculation of its harmonic spectrum, by frozen waves, found no imaginary mode at its own wavevectors."]}, "run_times": {"this_property": ["Drawing of randomly displaced supercells: 2 s on 4 vCPUs (AMD EPYC).", "r²SCAN+U single point, 17 runs (spin-polarised): from 20 s (84 atoms, 3 k-points) to 3.7 min (140 atoms, 2×2×2 k-mesh) on 16 vCPUs, summing to 17 min.", "r²SCAN+U single point, 32 runs (spin-polarised): from 41 s (84 atoms, 3 k-points) to 5.8 min (112 atoms, 3 k-points) on 4 vCPUs, summing to 80 min.", "r²SCAN+U single point, 5 runs (spin-polarised): from 4 s (112 atoms, 4 k-points) to 6 s (140 atoms, 2×2×2 k-mesh) on one H100 GPU, summing to 23 s.", "PBEsol+U single point (28 atoms, 24 k-points, spin-polarised): 21 s on 4 vCPUs (Intel Xeon Platinum 8488C).", "PBEsol+U single point (28 atoms, 175 k-points, spin-polarised): 24 s on 16 vCPUs (Intel Xeon).", "PBEsol+U relaxation (28 atoms, 24 k-points, spin-polarised, 6 steps): 44 s on 4 vCPUs (Intel Xeon 6975P-C).", "PBEsol+U single point with band energies (28 atoms, 175 k-points, bands at 50 k-points, spin-polarised): 4 s on one H100 GPU.", "PBEsol+U single point with band energies (28 atoms, 175 k-points, bands at 8 k-points, spin-polarised): 1.8 min on 4 vCPUs (AMD EPYC 7R32).", "PBEsol+U DFPT permittivity and Born charges with their ground state (28 atoms, 48 k-points, 96-point k-mesh for the field's response in a reduced basis, spin-polarised): 10 min on 16 vCPUs (Intel Xeon).", "phono3py and FourPhonon, phonon Boltzmann transport with three-phonon scattering and randomly sampled four-phonon processes, after a fit of force constants to given forces (28 atoms, 225 three-phonon q-points): 4.8 min on 16 vCPUs (Intel Xeon).", "Together these used 14 vCPU-hours and 27 s of an H100."]}}